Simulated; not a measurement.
{"material": "Fd-3m TiW(100) [bcc (100)] on Fm-3m YSe(100)", "family": "joints between two conductors", "design": {"substrate": "YSe", "film": "TiW", "fit": 1}, "method": "One abrupt interface between two stoichiometric slabs in vacuum, at 0 K, with the film strained to the substrate. Indices are on the axes of each space group's standard setting. Each crystal was relaxed beforehand in r²SCAN+rVV10 in VASP. The learned potential PET-MAD ranked its faces and endings, and with D3 chose the arrangement, and but for magnetic metals and some other magnets set the film's thinning and inner displacements and each slab's far face, which DFT holds as they are. r²SCAN+rVV10 in our DFT code (PAW, 480 eV, dipole correction) relaxed up to 6 Å on each side of the interface, and the same atoms of each slab alone, for up to three pairs of endings. The values are those of the pair with the highest work of separation less the cost of its two cuts, which is the potential's less what the bare slabs gain in DFT.", "check_against_measurements": {"summary": "The works were compared with published values for 30 pairs. The 6 pairs of solid elements, whose values rest on estimated surface energies, were 0.27 J/m² off (root mean square), but the 24 of a metal on a carbide, nitride or boride, mostly measured as liquid drops and then raised by 28% (the median by which the solid metals' calculated surface energies exceed their liquids' measured surface tensions), were 1.3 J/m² too high on average, and their differences hardly beat predicting none (1.15 against 1.26 J/m²). The work functions of 41 faces, nearly all of elements, were 0.31 eV off, and 0.11 eV too low on average. Works between other compounds, and the distance, are unchecked. About a fifth of the library was added after this comparison: most of its magnets, ordered alloys and semimetals, every crystal of over 24 atoms, and those with Pr, Nd or a noble gas.", "properties": {"work of separation": {"bar": "missed, with an error in a change of 1.18 J/m², against a bar of 0.45 and 1.44 for predicting no change", "least_change_taken_as_resolved": "1.45 J/m²"}, "contact potential": {"bar": "missed, with an error in a change of 0.41 eV, against a bar of 0.30 and 0.82 for predicting no change", "least_change_taken_as_resolved": "0.45 eV"}}}, "warnings": ["TiW is a small ordered cell, which stands for a crystal whose mixed atoms are usually disordered.", "Nothing tests how far the two crystals would react in time, or whether this interface could be grown. Other faces, endings or oxygen contents can give very different values."], "substrate": {"formula": "YSe", "space_group": "Fm-3m", "lattice_lengths_A": [5.742, 5.742, 5.742], "face": "(100)", "cells_in_the_ending": 1, "outer_planes_before_relaxing": "YSe, YSe at 2.9 Å", "on_the_relaxed_bare_face": "each element's outermost atom lies at a depth of 0.0 Å for Se and 0.5 Å for Y", "bare_work_function_eV": 2.72}, "film": {"formula": "TiW", "space_group": "Fd-3m", "lattice_lengths_A": [6.341, 6.341, 6.341], "face": "(100)", "cells_in_the_ending": 1, "outer_planes_before_relaxing": "TiW, TiW at 1.6 Å", "on_the_relaxed_bare_face": "each element's outermost atom lies at a depth of 0.0 Å for Ti and 0.3 Å for W", "note": "The lattice lengths are the unstrained crystal's, and the bare levels the strained film's.", "bare_work_function_eV": 3.77}, "fit": "4 cells of TiW(100) on 5 of YSe(100), with [01-1] along [01-3], in 82.4 Å² and 114 atoms; the film is strained by +1.2% and +1.2% in the plane and −1.6% along its normal", "values": {"work_of_separation_J_per_m2": 1.69, "shortest_distance_across_A": 2.59, "contact_potential_eV": 1.05}, "standard_errors": {}, "definitions": {"work_of_separation_J_per_m2": "The energy to part the interface into two relaxed slabs, with the film still strained.", "shortest_distance_across_A": "The shortest distance between an atom of the substrate and one of the film.", "contact_potential_eV": "The film's work function less the substrate's, on the bare faces that join."}, "search": ["the learned potential PET-MAD, with D3's dispersion, relaxed 32 placings, and has a work of separation of 1.92 J/m² for this one", "YSe ends, before relaxing and in one cell of its face, in YSe, YSe at 2.9 Å", "TiW ends, before relaxing and in one cell of its face, in TiW, TiW at 1.6 Å", "TiW's indices are on its ordered cell's axes, and its (100) is the (100) face of its parent bcc"], "other_endings": [], "bonding": "shortest distance across 2.59 Å (W–Se, the film's atom first); contacts within 1.17 times their covalent radii and 0.7 Å of both atoms' shortest: W–Se 3.6 per nm² at 2.59–3.05 Å, Ti–Se 4.9 per nm² at 2.60–2.69 Å, W–Y 6.1 per nm² at 2.94–3.29 Å, Ti–Y 6.1 per nm² at 3.03–3.68 Å", "structure": {"cell_A": [[4.06, 8.12, 0.0], [-8.12, 4.06, 0.0], [0.0, 0.0, 38.4]], "symbols": "Y Se Y Se Y Se Y Se Y Se Y Se Y Se Y Se Y Se Y Se Y Se Y Se Y Se Y Se Y Se Y Se Y Se Y Se Y Se Y Se Y Se Y Se Y Se Y Se Y Se Ti W Ti W Ti W Ti W Ti W Ti W Ti W Ti W Ti W Ti W Ti W Ti W Ti W Ti W Ti W Ti W Ti W Ti W Ti W Ti W Ti W Ti W Ti W Ti W Ti W Ti W Ti W Ti W Ti W Ti W Ti W Ti W", "substrate_atoms": 50, "positions_from_the_learned_potential_A": [[-4.06, 4.06, 7.11], [-2.03, 6.09, 6.71], [-2.03, 6.08, 9.68], [-4.06, 4.06, 9.83], [-4.06, 4.06, 12.62], [-2.03, 6.09, 12.62], [-2.02, 6.09, 15.52], [-4.06, 4.07, 15.49], [-4.0, 3.96, 18.39], [-1.97, 6.1, 18.4], [-4.06, 8.12, 7.11], [-2.03, 10.15, 6.71], [-2.03, 10.14, 9.68], [-4.06, 8.12, 9.83], [-4.06, 8.12, 12.62], [-2.03, 10.15, 12.62], [-2.02, 10.16, 15.52], [-4.06, 8.13, 15.52], [-4.05, 8.13, 18.45], [-2.03, 10.2, 18.43], [-4.06, 12.18, 7.11], [-6.09, 6.09, 6.71], [-6.09, 6.08, 9.68], [-4.06, 12.18, 9.83], [0.0, 0.0, 12.62], [-6.09, 6.09, 12.62], [-6.09, 6.1, 15.52], [-8.11, 4.06, 15.49], [-0.03, 0.11, 18.39], [-6.07, 6.05, 18.42], [-0.0, 4.06, 7.11], [2.03, 6.09, 6.71], [2.03, 6.08, 9.68], [-0.0, 4.06, 9.83], [-0.0, 4.06, 12.62], [2.03, 6.09, 12.62], [2.03, 6.1, 15.52], [0.01, 4.07, 15.48], [-0.1, 4.03, 18.36], [1.98, 6.09, 18.41], [-0.0, 8.12, 7.11], [-2.03, 2.03, 6.71], [-2.03, 2.02, 9.68], [-0.0, 8.12, 9.83], [0.0, 8.12, 12.62], [-2.03, 2.03, 12.62], [-2.02, 2.03, 15.41], [-0.0, 8.12, 15.48], [0.11, 8.17, 18.35], [-2.02, 2.03, 18.19], [1.03, 8.13, 31.69], [-4.04, 3.06, 31.46], [-2.01, 2.04, 30.15], [-1.0, 9.15, 30.13], [-4.04, 3.06, 28.57], [1.03, 8.13, 28.54], [-1.0, 9.15, 26.99], [-2.01, 2.04, 26.99], [1.03, 8.14, 25.42], [-4.02, 3.06, 25.42], [-2.01, 2.04, 23.73], [-0.97, 9.19, 23.88], [-4.03, 3.12, 22.09], [0.99, 8.14, 22.17], [-1.36, 9.19, 20.76], [-2.01, 2.04, 20.8], [-1.0, 4.07, 31.69], [-2.01, 7.12, 31.46], [0.02, 6.1, 30.15], [-3.03, 5.09, 30.13], [-2.01, 7.12, 28.57], [-1.0, 4.07, 28.54], [-3.03, 5.09, 26.99], [0.02, 6.1, 26.99], [-0.99, 4.06, 25.42], [-1.98, 7.1, 25.46], [0.02, 6.1, 23.81], [-3.0, 5.05, 23.88], [-1.95, 7.14, 22.46], [-0.95, 4.06, 22.16], [-2.89, 5.49, 20.77], [0.03, 6.1, 20.75], [-3.03, 10.16, 31.69], [0.02, 1.03, 31.46], [-6.07, 4.07, 30.15], [3.06, 7.12, 30.13], [0.02, 1.03, 28.57], [-3.03, 10.16, 28.54], [3.06, 7.12, 26.99], [-6.07, 4.07, 26.99], [-3.02, 10.19, 25.47], [0.0, 1.03, 25.42], [-6.07, 4.07, 23.83], [3.04, 7.16, 23.88], [0.01, 0.96, 22.09], [-3.03, 10.23, 22.42], [2.93, 6.7, 20.77], [-6.07, 4.06, 20.76], [-5.06, 6.1, 31.69], [2.05, 5.09, 31.46], [-4.04, 8.13, 30.15], [1.03, 3.06, 30.13], [2.05, 5.09, 28.57], [-5.06, 6.1, 28.54], [1.03, 3.06, 26.99], [-4.04, 8.13, 26.99], [-5.07, 6.08, 25.47], [2.02, 5.1, 25.46], [-4.04, 8.13, 24.03], [1.0, 3.01, 23.88], [1.99, 5.06, 22.46], [-5.05, 6.03, 22.42], [1.4, 3.02, 20.76], [-4.04, 8.13, 21.29]], "relaxed_positions_A": [[-4.06, 4.06, 7.11], [-2.03, 6.09, 6.71], [-2.03, 6.08, 9.68], [-4.06, 4.06, 9.83], [-4.06, 4.06, 12.62], [-2.03, 6.09, 12.62], [-2.07, 6.03, 15.49], [-4.12, 4.02, 15.51], [-4.11, 3.85, 18.5], [-2.24, 6.01, 18.25], [-4.06, 8.12, 7.11], [-2.03, 10.15, 6.71], [-2.03, 10.14, 9.68], [-4.06, 8.12, 9.83], [-4.06, 8.12, 12.62], [-2.03, 10.15, 12.62], [-2.08, 10.11, 15.55], [-4.12, 8.08, 15.51], [-4.11, 8.1, 18.45], [-2.08, 10.05, 18.37], [-4.06, 12.18, 7.11], [-6.09, 6.09, 6.71], [-6.09, 6.08, 9.68], [-4.06, 12.18, 9.83], [0.0, 0.0, 12.62], [-6.09, 6.09, 12.62], [-6.15, 6.06, 15.58], [-8.16, 4.02, 15.49], [-0.02, 0.05, 18.38], [-6.14, 6.07, 18.47], [-0.0, 4.06, 7.11], [2.03, 6.09, 6.71], [2.03, 6.08, 9.68], [-0.0, 4.06, 9.83], [0.0, 4.06, 12.62], [2.03, 6.09, 12.62], [1.98, 6.06, 15.6], [-0.03, 4.03, 15.51], [-0.22, 4.06, 18.44], [1.97, 6.06, 18.5], [-0.0, 8.12, 7.11], [-2.03, 2.03, 6.71], [-2.03, 2.02, 9.68], [-0.0, 8.12, 9.83], [0.0, 8.12, 12.62], [-2.03, 2.03, 12.62], [-2.06, 2.0, 15.49], [-0.05, 8.08, 15.5], [-0.04, 7.99, 18.42], [-2.1, 1.92, 18.24], [1.13, 8.19, 31.75], [-3.95, 3.12, 31.51], [-1.92, 2.1, 30.21], [-0.9, 9.2, 30.19], [-3.95, 3.12, 28.63], [1.13, 8.19, 28.59], [-0.9, 9.21, 27.05], [-1.92, 2.1, 27.05], [1.14, 8.22, 25.48], [-3.92, 3.12, 25.49], [-1.92, 2.11, 23.76], [-0.86, 9.25, 23.94], [-3.91, 3.23, 22.12], [1.09, 8.24, 22.27], [-1.25, 9.38, 20.82], [-1.96, 2.1, 20.82], [-0.9, 4.13, 31.75], [-1.92, 7.18, 31.51], [0.11, 6.16, 30.21], [-2.93, 5.15, 30.19], [-1.92, 7.18, 28.63], [-0.9, 4.13, 28.59], [-2.93, 5.15, 27.05], [0.11, 6.16, 27.05], [-0.93, 4.09, 25.48], [-1.89, 7.17, 25.54], [0.11, 6.15, 23.93], [-2.9, 5.11, 23.91], [-1.77, 7.21, 22.44], [-0.85, 4.08, 22.24], [-2.71, 5.54, 20.76], [0.26, 6.11, 20.97], [-2.93, 10.22, 31.75], [0.11, 1.09, 31.51], [-5.98, 4.13, 30.21], [3.16, 7.18, 30.19], [0.11, 1.09, 28.63], [-2.93, 10.22, 28.59], [3.16, 7.18, 27.05], [-5.98, 4.13, 27.05], [-2.92, 10.26, 25.53], [0.09, 1.09, 25.5], [-5.96, 4.15, 23.91], [3.14, 7.24, 23.95], [0.05, 1.03, 22.17], [-2.93, 10.33, 22.51], [3.01, 6.76, 20.87], [-6.05, 4.21, 20.88], [-4.96, 6.16, 31.75], [2.14, 5.15, 31.51], [-3.95, 8.19, 30.21], [1.13, 3.12, 30.19], [2.14, 5.15, 28.63], [-4.96, 6.16, 28.59], [1.13, 3.12, 27.05], [-3.95, 8.19, 27.05], [-4.97, 6.13, 25.52], [2.13, 5.14, 25.56], [-3.92, 8.18, 24.07], [1.08, 3.08, 23.95], [2.11, 5.11, 22.55], [-4.94, 6.1, 22.48], [1.47, 3.08, 20.85], [-3.89, 8.18, 21.37]], "largest_force_eV_per_A": 0.07}, "run_times": ["structure search with the learned potential PET-MAD and D3 (114 atoms): 147 s on 16 vCPUs (AMD EPYC).", "r²SCAN+rVV10 relaxation of a slab in our DFT code, 3 runs (50 to 114 atoms): 42 to 604 s each on 16 vCPUs (AMD EPYC).", "r²SCAN+rVV10 single point of a slab in our DFT code, 3 runs (50 to 114 atoms): 42 to 328 s each on 16 vCPUs (AMD EPYC)."]}